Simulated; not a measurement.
{"formula": "CsTlCaCl6", "space_group": "P312", "property": "relaxed structure and formation energy", "method": {"name": "r²SCAN+rVV10", "program": "dft"}, "notes": ["A learned potential took the relaxation's first steps, and DFT finished it. No distortion of lower symmetry was looked for, except any that an order of spins or orbitals brings, so the crystal may be unstable against one.", "The values with spin–orbit coupling rest on a further run, with no atom moved. All the others leave it out.", "The hull is built from a list of measured and predicted phases of these elements, in the same method. Most of those were relaxed by a learned potential and then loosely by DFT, which in a few left the potential's cell as it was.", "Without spin–orbit coupling, which lowers free atoms of Tl, Pb, Bi and Po, the cohesive energy is too high.", "The formation energy is relative to bcc Cs, hcp Tl, fcc Ca and Cl₂ molecules.", "Our list of phases has no other structure of this formula, so none was compared.", "The gap of a halide in r²SCAN+rVV10 is typically 25 to 35% too narrow, by our tests."], "values": {"formation_energy_eV_per_atom": -1.884, "energy_above_hull_meV_per_atom": 45, "cohesive_energy_eV_per_atom": 3.35, "band_gap_eV": 3.01, "gap_is_direct": false, "least_direct_gap_eV": 3.02, "density_g_per_cm3": 3.11, "volume_Å3_per_atom": 34.98, "magnetic_order": "none", "formation_energy_with_spin_orbit_eV_per_atom": -1.874, "band_gap_with_spin_orbit_eV": 3.0, "least_direct_gap_with_spin_orbit_eV": 3.0, "dimensions_of_bonding": 3, "is_polar": false, "nearest_neighbours_Å": {"Tl–Cl": 2.61, "Ca–Cl": 2.73, "Cs–Cl": 3.43}, "neighbours": {"Cs": "6 Cl at 3.43 Å [CsCl₆ octahedron, angles 82 to 100°]", "Tl": "6 Cl at 2.61 Å [TlCl₆ octahedron, angles 85 to 97°]", "Ca": "6 Cl at 2.73 Å [CaCl₆ octahedron, angles 80 to 97°]", "Cl": "1 Tl at 2.61 Å, 1 Ca at 2.73 Å and 1 Cs at 3.43 Å"}, "lowest_mixture_of_other_formulas": [{"formula": "Cs3Tl2Cl9", "space_group": "R-3c", "share_of_atoms": 0.518, "formation_energy_eV_per_atom": -1.647, "structure_is_from": "the Materials Project"}, {"formula": "CaCl2", "space_group": "Pbca", "share_of_atoms": 0.333, "formation_energy_eV_per_atom": -2.808, "structure_is_by_analogy": true}, {"formula": "TlCl3", "space_group": "C2/m", "share_of_atoms": 0.148, "formation_energy_eV_per_atom": -0.939, "structure_is_from": "the Materials Project"}], "energy_above_that_mixture_meV_per_atom": 45}, "structure": {"cell": {"a": 6.939, "c": 7.551}, "sites": [["Cs", "1a", 0, 0, 0], ["Tl", "1d", "1/3", "2/3", 0.5], ["Ca", "1f", "2/3", "1/3", 0.5], ["Cl", "6l", 0.0132, 0.3801, 0.2977]], "relaxed_in": "r²SCAN+rVV10", "before_relaxation": {"source": "a calculated one from the Alexandria database", "space_group": "P312", "cell": {"a": 7.07, "c": 7.724}, "sites": [["Cs", "1a", 0, 0, 0], ["Tl", "1d", "1/3", "2/3", 0.5], ["Ca", "1f", "2/3", "1/3", 0.5], ["Cl", "6l", 0.0122, 0.3839, 0.2999]]}}, "notes_on_the_results": {"notes": ["Through its 6 Cl, Tl shares edges with 3 Ca. Through its 6 Cl, Ca shares edges with 3 Tl. That count leaves out Cs.", "The CaCl₂ in the mixture lies 10 meV per atom below a measured form, which is in space group Pnnm (COD 1011280).", "No moments survive from a start with parallel spins.", "The band gap is indirect, from a point near k = (0.23, −0.12, 0.06) to Γ. At their nearest, the two edges' k-points lie 0.22 Å⁻¹ apart. The least direct gap lies at Γ. Here k is in the reciprocal axes of the conventional cell."], "on_the_method": {"known_error": "On compounds with a large volume per atom in our tests, it missed measured formation enthalpies by 0.06 eV per atom and volumes by 1.7% on average. Its competing phases and elements may have used any of our builds. Put on one zero, their energies agreed within 0.13 meV per atom in nine of ten, but about one magnetic run in fifty ended in another state."}}, "run_times": {"relaxation_and_ground_state": ["The learned potential PET-MAD, first guess at the structure, which DFT may not use (9 atoms): 11 s on 4 vCPUs (Intel Xeon).", "r²SCAN+rVV10 single point, 3 runs (9 atoms): from 14 s (3×3×3 k-mesh) to 26 s (150 k-points) on 4 vCPUs (Intel Xeon), summing to 59 s.", "r²SCAN+rVV10 relaxation (9 atoms, 48 k-points, 7 steps): 40 s on 4 vCPUs (Intel Xeon).", "r²SCAN+rVV10 single point with band energies, 3 runs (9 atoms, 48 k-points): from 18 s (bands at 11 k-points) to 31 s (bands at 34 k-points) on 4 vCPUs (Intel Xeon), summing to 77 s.", "r²SCAN+rVV10+SOC single point with band energies (9 atoms, 3×3×3 k-mesh, bands at 10 k-points): 6 s on 16 vCPUs (AMD EPYC).", "Together these used 14 vCPU-minutes."]}}